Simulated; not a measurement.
{"formula": "PdInGa3", "space_group": "P2_1/m", "property": "relaxed structure and formation energy", "method": {"name": "r²SCAN", "program": "dft", "known_error": "On alloys and other crystals with few anions or none in our tests, it missed measured formation enthalpies by 0.05 eV per atom and volumes by 1.5% on average. Its competing phases and elements may have used any of our builds. Put on one zero, their energies agreed within 0.13 meV per atom in nine of ten, but about one magnetic run in fifty ended in another state."}, "notes": ["A learned potential took the relaxation's first steps, and DFT finished it. No distortion of lower symmetry was looked for, except any that an order of spins or orbitals brings, so the crystal may be unstable against one.", "The hull is built from a list of measured and predicted phases of these elements, in the same method. Most of those were relaxed by a learned potential and then loosely by DFT, which in a few left the potential's cell as it was.", "In our tests the cohesive energies of 22 transition metals missed by 0.4 eV per atom on average, and a compound carries its elements' errors in proportion.", "The states at the Fermi level are averaged over about 0.1 eV.", "A label such as Ga1 counts that element's sites, in the structure's order.", "The formation energy is relative to fcc Pd (ferromagnetic in r²SCAN, unlike the real metal; the moments lower that metal by about 10 meV per Pd atom), tetragonal In and α-Ga.", "Our list of phases has no other structure of this formula, so none was compared."], "structure": {"cell": {"a": 6.325, "b": 3.832, "c": 8.085, "beta": 110.88}, "sites": [["Pd", "2e", -0.0014, 0.25, 0.2497], ["In", "2e", 0.3512, 0.25, 0.8429], ["Ga", "2e", 0.4227, 0.25, 0.3474], ["Ga", "2e", 0.8336, 0.25, 0.9012], ["Ga", "2e", 0.8527, 0.25, 0.5165]], "relaxed_in": "r²SCAN", "before_relaxation": {"source": "a calculated one from the Alexandria database", "space_group": "P2_1/m", "cell": {"a": 6.575, "b": 3.751, "c": 8.257, "beta": 110.83}, "sites": [["Pd", "2e", 0.001, 0.25, 0.252], ["In", "2e", 0.3494, 0.25, 0.8422], ["Ga", "2e", 0.4187, 0.25, 0.352], ["Ga", "2e", 0.8305, 0.25, 0.9042], ["Ga", "2e", 0.8463, 0.25, 0.511]]}}, "values": {"formation_energy_eV_per_atom": -0.235, "energy_above_hull_meV_per_atom": 54, "cohesive_energy_eV_per_atom": 3.24, "band_gap_eV": 0.0, "states_at_fermi_level_per_eV_per_atom": 0.28, "unenhanced_sommerfeld_coefficient_mJ_per_K2_per_mol_of_atoms": 0.66, "density_g_per_cm3": 7.81, "volume_Å3_per_atom": 18.31, "magnetic_order": "none", "dimensions_of_bonding": 3, "is_polar": false, "nearest_neighbours_Å": {"Pd–Ga": 2.51, "Ga–Ga": 2.57, "Pd–In": 2.82}, "neighbours": {"Pd": "7 Ga at 2.51 to 2.68 Å and 2 In at 2.82 Å", "In": "2 Pd at 2.82 Å, 8 Ga at 2.92 to 3.33 Å and 2 In at 3.20 Å", "Ga1": "1 Pd at 2.51 Å, 7 Ga at 2.57 to 3.05 Å and 2 In at 3.11 Å", "Ga2": "3 Pd (1 at 2.63 and 2 at 2.68 Å), 5 Ga (2 at 2.83, 2 at 2.87 and 1 at 3.15 Å) and 3 In (1 at 2.92 and 2 at 3.32 Å)", "Ga3": "6 Ga at 2.57 to 3.15 Å, 3 Pd (2 at 2.62 and 1 at 2.63 Å) and 3 In (1 at 3.31 and 2 at 3.33 Å)"}, "shortest_distances_of_other_pairs_Å": {"Pd–Pd": 3.83}, "lowest_mixture_of_other_formulas": [{"formula": "Pd3Ga7", "space_group": "Im-3m", "share_of_atoms": 0.381, "formation_energy_eV_per_atom": -0.418, "structure_is_from": "the Materials Project"}, {"formula": "Ga", "share_of_atoms": 0.333}, {"formula": "Pd3In7", "space_group": "Im-3m", "share_of_atoms": 0.286, "formation_energy_eV_per_atom": -0.458, "structure_is_from": "the Materials Project"}], "energy_above_that_mixture_meV_per_atom": 54}, "notes_on_the_results": {"notes": ["No moments survive from a start with parallel spins."]}, "run_times": {"relaxation_and_ground_state": ["The learned potential PET-MAD, first guess at the structure, which DFT may not use (10 atoms): 14 s on 4 vCPUs (AMD EPYC).", "r²SCAN single point, 2 runs (10 atoms): 12 s (192 k-points, light settings) and 16 s (50 k-points, spin-polarised) on 4 vCPUs (AMD EPYC).", "r²SCAN single point, 2 runs (10 atoms): 9 s (192 k-points, spin-polarised, light settings) and 10 s (480 k-points) on 16 vCPUs (AMD EPYC).", "r²SCAN relaxation, 2 runs (10 atoms): 13 s (200 k-points, 7 steps) and 19 s (480 k-points, 4 steps) on 16 vCPUs (AMD EPYC).", "r²SCAN single point with band energies (10 atoms, 240 k-points, bands at 339 k-points): 21 s on 16 vCPUs (AMD EPYC).", "Together these used 22 vCPU-minutes."]}}